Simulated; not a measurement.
{"formula": "AcCuIrO5", "space_group": "P-1", "property": "electric field gradients and quadrupole couplings", "method": {"name": "r²SCAN+U (U = 3 eV on Cu)", "program": "dft", "known_error": "These runs use the DFT code's usual PAW data, as the ground state did."}, "notes": ["The gradients are for atoms at rest. Vzz is the tensor's principal value of largest size. A coupling is the size of eQVzz/h, for the isotope's tabulated quadrupole moment Q (Stone, IAEA, INDC(NDS)-0833, 2021). A site's number counts its element's sites in the structure's order.", "Spin–orbit coupling is left out, which can move the gradients at and beside Ir. In our tests it moved some heavy elements' by next to nothing, and Bi's in Bi₂Se₃ by over half.", "We haven't compared a gradient at Ac with measurement, so the known error doesn't cover it.", "The gradients are those of the magnetic state, whose order, uneven filling of the orbitals or slight distortion can give a site a gradient or an asymmetry that the structure's symmetry forbids. Where it makes a site's atoms differ, the largest is given. An NQR line leaves out the hyperfine field of that order, which would split it.", "The gradient at Ir depends on how its open d shell is filled, which spin–orbit coupling, left out here, can change. In our tests on four salts of Fe with nearly degenerate d orbitals, the splittings were mostly 1.6 to 3 times too large.", "The remaining notes are on the crystal's structure and ground state.", "The magnetic orders were compared without spin–orbit coupling, which is strong on Ir, and can change which is lowest.", "r²SCAN+U can choose the wrong magnetic order, or give one to a crystal that really has none.", "Where Cu is beyond divalent, the gap and the moments can be false: r²SCAN with a U gave both to LaCuO₃, whose films are paramagnetic metals (Wang et al., arXiv:2504.07369, 2025).", "With a U, an order of the d orbitals can distort a crystal far more than it really does."], "caution": "Some of these results are doubtful; see the notes after them.", "structure": {"cell": {"a": 5.368, "b": 5.892, "c": 7.058, "alpha": 98.06, "beta": 93.35, "gamma": 112.78}, "sites": [["Cu", "2i", 0.4177, 0.8095, 0.3081], ["Ac", "2i", 0.3145, 0.6276, 0.7807], ["Ir", "1a", 0, 0, 0], ["Ir", "1b", 0, 0, 0.5], ["O", "2i", 0.0915, 0.7208, 0.4268], ["O", "2i", 0.183, 0.0268, 0.7609], ["O", "2i", 0.2197, 0.3534, 0.0809], ["O", "2i", 0.2936, 0.9081, 0.0952], ["O", "2i", 0.3782, 0.2383, 0.4849]], "relaxed_in": "r²SCAN+U (U = 3 eV on Cu)", "starting_structure": "a calculated one from the Alexandria database"}, "values": {"sites": {"Cu": {"Vzz_1e21_V_per_m2": -6.94, "asymmetry": 0.55, "isotope": "63Cu", "quadrupole_coupling_size_MHz": 36.9, "highest_NQR_line_MHz": 19.4}, "Ac": {"Vzz_1e21_V_per_m2": -22.7, "asymmetry": 0.98}, "Ir1": {"Vzz_1e21_V_per_m2": -16.9, "asymmetry": 0.55, "Vzz_axis": "at 79° to its shortest bond (to O)", "isotope": "191Ir", "quadrupole_coupling_size_MHz": 333, "highest_NQR_line_MHz": 174}, "Ir2": {"Vzz_1e21_V_per_m2": -17.5, "asymmetry": 0.68, "Vzz_axis": "at 69° to its shortest bond (to O)", "isotope": "191Ir", "quadrupole_coupling_size_MHz": 346, "highest_NQR_line_MHz": 186}, "O1": {"Vzz_1e21_V_per_m2": 5.58, "asymmetry": 0.96, "isotope": "17O", "quadrupole_coupling_size_MHz": 3.46, "highest_NQR_line_MHz": 0.92}, "O2": {"Vzz_1e21_V_per_m2": -7.91, "asymmetry": 0.96, "isotope": "17O", "quadrupole_coupling_size_MHz": 4.89, "highest_NQR_line_MHz": 1.3}, "O3": {"Vzz_1e21_V_per_m2": 6.37, "asymmetry": 0.31, "isotope": "17O", "quadrupole_coupling_size_MHz": 3.94, "highest_NQR_line_MHz": 1.16}, "O4": {"Vzz_1e21_V_per_m2": 9.77, "asymmetry": 0.2, "isotope": "17O", "quadrupole_coupling_size_MHz": 6.05, "highest_NQR_line_MHz": 1.8}, "O5": {"Vzz_1e21_V_per_m2": 6.87, "asymmetry": 0.41, "isotope": "17O", "quadrupole_coupling_size_MHz": 4.25, "highest_NQR_line_MHz": 1.24}}}, "ground_state": {"method": "r²SCAN+U", "program": "dft", "energy_above_hull_meV_per_atom": 11, "magnetic_order": "antiferromagnetic"}, "notes_on_the_results": {"notes": ["By Löwdin's projections in the DFT code, Ir1's d orbitals hold 6.75 electrons, and dxy + dx²−y² − (dxz + dyz)/2 − dz² is −0.20, with z along the axis of Vzz; Ir2's d orbitals hold 6.78 electrons, and dxy + dx²−y² − (dxz + dyz)/2 − dz² is −0.20, with z along the axis of Vzz. These counts move charge from anions to cations, so they compare only between sites with like neighbours, and to about 0.03 electron. A positive imbalance makes Vzz more positive, but uneven p orbitals, which aren't counted, often outweigh it.", "The gradient at Ir1 and Ir2 is less sure than the known error says.", "Where the asymmetry is near 1, Vzz's sign and axis say little.", "The remaining notes are on the crystal's structure and ground state.", "The crystal's relaxation began in space group C2/c with 16 atoms in the primitive cell, and didn't keep that symmetry.", "The electrons with a U may settle in several states, and this is the lowest that a search found in this cell.", "The crystal has moments on Ir, which has no U, and in our tests on such compounds the gap in r²SCAN+U was typically a third of HSE06's.", "We don't give the band gap with spin–orbit coupling, which is in doubt."]}, "run_times": {"this_property": ["r²SCAN+U single point with electric field gradients (32 atoms, 96 k-points, spin-polarised): 1.7 min on 16 vCPUs (Intel Xeon).", "r²SCAN+U single point (32 atoms, 96 k-points, spin-polarised): 95 s on 16 vCPUs (Intel Xeon).", "Together these used 53 vCPU-minutes."]}}